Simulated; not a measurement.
{"formula": "C5H5CuN3O5", "space_group": "Pnma", "property": "Bader charges", "method": {"name": "r²SCAN+rVV10, with Bader's analysis of the density", "program": "our DFT code", "known_error": "In our tests on over 100 crystals, our DFT code's and VASP's mean charges of an element differed by 0.01 e in the median, and by about 0.3 e at most, in perchlorates, where our DFT code's match a calculation with all the electrons."}, "notes": ["Sites are numbered by element in the order of the structure's list, and are given only where an element's atoms differ by 0.05 e or more.", "A Bader charge is not an oxidation state: in a salt it's usually smaller, and in an alloy it also counts how the atoms share the space.", "Our own script averages the atoms' charges, and gives any maximum of the density on a bond between two like atoms of a non-metal or metalloid to those atoms.", "The remaining notes are on the crystal's structure and ground state.", "Without a U, the gap in r²SCAN+rVV10 of a compound with moments on an open d shell can be several times too narrow.", "r²SCAN+rVV10 can choose the wrong magnetic order, or give one to a crystal that really has none."], "values": {"mean_charges_e": {"Cu": 1.21, "C": 0.78, "O": -0.84, "N": -0.58, "H": 0.16}, "charges_of_unlike_sites_e": {"C1": 1.63, "C2": 0.55, "C3": 0.6, "O1": -0.56, "O2": -0.56, "O3": -1.24, "O4": -0.62, "O5": -1.19, "N1": 0.88, "N2": -1.31}, "mean_basin_volumes_Å3": {"Cu": 9.9, "C": 8.9, "O": 15.4, "N": 10.3, "H": 5.1}}, "structure": {"cell": {"a": 7.657, "b": 6.66, "c": 14.728}, "sites": [["Cu", "4c", 0.1162, 0.25, 0.1796], ["C", "4c", 0.2837, 0.25, 0.3598], ["C", "8d", 0.0685, 0.6462, 0.2608], ["C", "8d", 0.1294, 0.6459, 0.1075], ["O", "4c", 0.0192, 0.25, 0.5317], ["O", "4c", 0.2361, 0.25, 0.9574], ["O", "4c", 0.2959, 0.25, 0.2741], ["O", "4c", 0.3607, 0.25, 0.0905], ["O", "4c", 0.418, 0.25, 0.4088], ["N", "4c", 0.3717, 0.25, 0.0041], ["N", "8d", 0.1017, 0.5449, 0.1841], ["H", "4c", 0.1553, 0.25, 0.3933], ["H", "8d", 0.0421, 0.5627, 0.3224], ["H", "8d", 0.1515, 0.5612, 0.046]], "relaxed_in": "r²SCAN+rVV10", "starting_structure": "a measured one from the Crystallography Open Database"}, "ground_state": {"method": "r²SCAN+rVV10", "program": "our DFT code", "energy_above_hull_meV_per_atom": 424, "magnetic_order": "antiferromagnetic"}, "run_times": {"this_property": ["Our DFT code, r²SCAN+rVV10 single point with Bader charges (152 atoms, 32 k-points, spin-polarised): 7.2 min on 16 vCPUs (AMD EPYC)."]}}